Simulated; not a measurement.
{"formula": "Ba4Ag3Ge20", "space_group": "Pm-3n", "property": "sound speeds, the Debye temperature, and rough estimates of the thermal conductivity", "method": {"name": "Christoffel's equation for sound, starting from the crystal as relaxed in vdW-DF-cx", "program": "VASP 6.6.1", "in_general": "The elastic constants, from strained cells in the ground state's own method, give the speeds and the Debye temperature. Cahill's model gives the conductivity of a glass, and Slack's formula a rough one for the crystal, with no scattering calculated and the anharmonicity guessed from Poisson's ratio. In our test on 51 measured crystals, with r²SCAN's elastic constants, Slack's was typically off by a factor of 2.6, either way. The ground state's own program gives the stresses. Our own scripts fit the elastic constants to them, and apply the published formulas."}, "values": {"longitudinal_sound_speed_of_a_polycrystal_in_km/s": null, "shear_sound_speed_of_a_polycrystal_in_km/s": null, "Debye_mean_of_the_sound_speeds_in_km/s": null, "highest_sound_speed_in_any_direction_in_km/s": null, "lowest_sound_speed_in_any_direction_in_km/s": null, "acoustic_impedance_of_a_polycrystal_in_MRayl": null, "Debye_temperature_from_the_elastic_constants_in_K": null, "least_lattice_thermal_conductivity_at_300_K_by_Cahill's_model_in_W/(m_K)": null, "lattice_thermal_conductivity_at_300_K_by_Slack's_formula_in_W/(m_K)": null}, "structure": {"cell": {"a": 10.827}, "sites": [["Ba", "2a", 0, 0, 0], ["Ba", "6c", 0.25, 0, 0.5], ["Ag", "6d", 0.25, 0.5, 0], ["Ge", "16i", 0.183, 0.183, 0.183], ["Ge", "24k", 0, 0.1155, 0.3081]], "relaxed_in": "vdW-DF-cx", "starting_structure": "a calculated one from the Materials Project"}, "notes_on_the_results": {"notes": ["Sound, from the elastic constants by VASP's vdW-DF-cx: not settled, since a strained cell's calculation failed."]}, "run_times": {"this_calculation": ["The learned potential PET-OMat, finite-difference Hessian to precondition DFT's relaxation, 2 runs (54 atoms): 16 s each on 4 vCPUs (AMD EPYC).", "VASP, vdW-DF-cx relaxation in a fixed cell for the elastic constants (54 atoms, 6×6×6 k-mesh, 6 steps): 7.5 h on 32 vCPUs (AMD EPYC).", "VASP, vdW-DF-cx relaxation in a fixed cell for the elastic constants, unfinished (54 atoms, 6×6×6 k-mesh): 10 h on 32 vCPUs (Intel Xeon).", "Together these used 560 vCPU-hours."]}}